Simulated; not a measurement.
{"formula": "TlYZnS3", "space_group": "Cmcm", "property": "orbital make-up of the electronic states", "method": {"name": "r²SCAN, with Löwdin's projections of the states", "program": "our DFT code", "known_error": "In our tests on 61 crystals, our DFT code and VASP agreed within 0.05 eV on a centre and 1 point on a share nine times in ten, but another choice of orbitals often changes a share by 10 to 60% of itself, and typically moves a centre by 0.1 eV, or by 0.3 for an early metal's d and 0.7 for a metal's p."}, "notes": ["Our DFT code projects the states on free atoms' orbitals, made orthogonal by Löwdin's method, and our own script averages over energy, so counts and shares are approximate.", "A shell's centre is the mean energy of the middle 80% of its filled states, over all its element's atoms, and its marks are the means around their 10% and 90% points. Its count includes its share of the bonds, so a formally empty shell has one too.", "In our tests against measurement (in arXiv:1505.05245 and arXiv:2007.11150), r²SCAN put the d states of Zn and Cd 1.6 to 3.2 eV too high.", "Energies are from the valence-band top, and states are counted down to −17 eV. A shell may have gaps between its marks, so its centre is a mean and needn't be a level. Weight in a distant band can pull a mark far out, and the centre too.", "The shares of the highest filled and the lowest empty state are means over any states that are degenerate with them. Those within 0.3 eV can differ, since a flatter band nearby can outweigh that state.", "The rest of the states lies in shells that aren't named, such as most elements' outer s, or in no orbital, as between the atoms. Most metals' empty p shells aren't projected on, so their neighbours' counts and shares take in part of that weight.", "The d shell of Y is wide enough to take in part of the neighbours' states, so its weight in the filled states can be too high.", "These states are calculated without spin–orbit coupling, which would split Tl 6p.", "The remaining notes are on the crystal's structure and ground state.", "The gap in r²SCAN is typically 20 to 30% too narrow, by our tests.", "With spin–orbit coupling a gap in r²SCAN is usually too narrow, so it needn't be nearer the real one than the gap without."], "structure": {"cell": {"a": 3.965, "b": 14.213, "c": 10.562}, "sites": [["Tl", "4c", 0, 0.2535, 0.25], ["Y", "4a", 0, 0, 0], ["Zn", "4c", 0, 0.5385, 0.25], ["S", "4c", 0, 0.9406, 0.25], ["S", "8f", 0, 0.3762, 0.5649]], "relaxed_in": "r²SCAN", "starting_structure": "a calculated one from the Open Quantum Materials Database"}, "values": {"filled_shells": {"Tl 6s": {"electrons_per_atom": 1.9, "centre_eV": -4.11, "lower_mark_eV": -5.5, "upper_mark_eV": -1.1}, "Tl 6p": {"electrons_per_atom": 0.8, "centre_eV": null, "lower_mark_eV": null, "upper_mark_eV": -1.3}, "Y 4d": {"electrons_per_atom": 1.8, "centre_eV": null, "lower_mark_eV": null, "upper_mark_eV": -1.3}, "Zn 3d": {"electrons_per_atom": 10.0, "centre_eV": -6.5, "lower_mark_eV": -6.7, "upper_mark_eV": -6.0}, "S 3p": {"electrons_per_atom": 4.9, "centre_eV": -2.11, "lower_mark_eV": -4.5, "upper_mark_eV": -0.8}}, "shares_within_0.3_eV_of_the_valence_band_top_percent": {"S 3p": 80, "Tl 6s": 14, "Zn 3d": 2, "Tl 6p": 1, "Y 4d": 1, "the rest": 2}, "shares_within_0.3_eV_of_the_conduction_band_bottom_percent": {"Y 4d": 44, "Tl 6p": 31, "S 3p": 9, "the rest": 15}, "shares_of_the_highest_filled_state_percent": {"S 3p": 79, "Tl 6s": 17, "Zn 3d": 2, "the rest": 2}, "shares_of_the_lowest_empty_state_percent": {"Tl 6p": 44, "Y 4d": 34, "S 3p": 9, "the rest": 13}}, "ground_state": {"method": "r²SCAN", "program": "our DFT code", "energy_above_hull_meV_per_atom": 47, "magnetic_order": "none"}, "notes_on_the_results": {"notes": ["Part of Tl 6p lies far down, among the s bands, which pull its lower mark down to −12.2 eV, and can pull its centre too, which comes out at −4.48 eV, so neither is given as a value.", "Part of Y 4d lies far down, among the s bands, which pull its lower mark down to −11.9 eV, and can pull its centre too, which comes out at −3.63 eV, so neither is given as a value."]}, "run_times": {"this_property": ["Our DFT code, r²SCAN single point with density of states (12 atoms, 147 k-points, 1,350-point k-mesh for the density of states): 52 s on 16 vCPUs (Intel Xeon)."]}}